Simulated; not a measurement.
{"formula": "La2Rh4PtSb3", "space_group": "P-4m2", "property": "orbital make-up of the electronic states", "method": {"name": "r²SCAN, with Löwdin's projections of the states", "program": "our DFT code", "known_error": "In our tests on 61 crystals, our DFT code and VASP agreed within 0.05 eV on a centre and 1 point on a share nine times in ten, but another choice of orbitals often changes a share by 10 to 60% of itself, and typically moves a centre by 0.1 eV, or by 0.3 for an early metal's d and 0.7 for a metal's p."}, "notes": ["Our DFT code projects the states on free atoms' orbitals, made orthogonal by Löwdin's method, and our own script averages over energy, so counts and shares are approximate.", "A shell's centre is the mean energy of the middle 80% of its filled states, over all its element's atoms, and its marks are the means around their 10% and 90% points. Its count includes its share of the bonds, so a formally empty shell has one too.", "Energies are from the Fermi level, and states are counted down to −12 eV, or −17 for La 5d, Sb 5s and Sb 5p. A shell may have gaps between its marks, so its centre is a mean and needn't be a level. Weight in a distant band can pull a mark far out, and the centre too.", "Densities of states are of both spins, and are converged to about 5%, except beside narrow peaks and in dips. Those at the Fermi level are averaged over about 0.1 eV, so beside a steep edge they take in its tail.", "The rest of the states lies in shells that aren't named, such as most elements' outer s, or in no orbital, as between the atoms. Most metals' empty p shells aren't projected on, so their neighbours' counts and shares take in part of that weight.", "The d shell of La is wide enough to take in part of the neighbours' states, so its weight in the filled states and at the Fermi level can be too high.", "The f shell of La is empty in the free atom, so its count is mixed in from other states, and its weight in the filled states and at the Fermi level depends much on the projection.", "These states are calculated without spin–orbit coupling, which would split Pt 5d and Sb 5p."], "structure": {"cell": {"a": 4.226, "c": 11.71}, "sites": [["La", "2g", 0, 0.5, 0.2733], ["Rh", "1a", 0, 0, 0], ["Rh", "1b", 0.5, 0.5, 0], ["Rh", "2g", 0, 0.5, 0.6542], ["Pt", "1c", 0.5, 0.5, 0.5], ["Sb", "1d", 0, 0, 0.5], ["Sb", "2g", 0, 0.5, 0.8711]], "relaxed_in": "r²SCAN", "starting_structure": "a calculated one from the Alexandria database"}, "values": {"filled_shells": {"La 5d": {"electrons_per_atom": 2.1, "centre_eV": -2.68, "lower_mark_eV": null, "upper_mark_eV": -0.4}, "La 4f": {"electrons_per_atom": 0.2, "centre_eV": -1.76, "lower_mark_eV": -4.3, "upper_mark_eV": -0.2}, "Rh 4d": {"electrons_per_atom": 8.5, "centre_eV": -2.53, "lower_mark_eV": -4.6, "upper_mark_eV": -1.0}, "Pt 5d": {"electrons_per_atom": 9.1, "centre_eV": -2.94, "lower_mark_eV": -4.6, "upper_mark_eV": -0.9}, "Sb 5s": {"electrons_per_atom": 1.5, "centre_eV": -10.28, "lower_mark_eV": -10.9, "upper_mark_eV": -5.7}, "Sb 5p": {"electrons_per_atom": 3.3, "centre_eV": -3.97, "lower_mark_eV": -5.5, "upper_mark_eV": -1.0}}, "states_at_the_fermi_level_per_eV_per_atom": 0.54, "mean_states_per_eV_per_atom_in_ranges_from_the_fermi_level": {"−1.5 to 0 eV": 0.87, "−0.3 to 0 eV": 0.54, "0 to 0.3 eV": 0.5, "0 to 1.5 eV": 0.53}, "shares_at_the_fermi_level_percent": {"Rh 4d": 36, "Sb 5p": 23, "La 5d": 17, "Pt 5d": 8, "La 4f": 4, "Sb 5s": 2, "the rest": 9}, "states_at_the_fermi_level_per_eV_per_atom_of_its_element": {"La 5d": 0.47, "La 4f": 0.1, "Rh 4d": 0.49, "Pt 5d": 0.45, "Sb 5s": 0.032, "Sb 5p": 0.42}}, "ground_state": {"method": "r²SCAN", "program": "our DFT code", "energy_above_hull_meV_per_atom": 51, "magnetic_order": "none"}, "notes_on_the_results": {"notes": ["Part of La 5d lies far down, among the s bands, which pull its lower mark down to −7.1 eV, so that isn't given as a value.", "Within 1.5 eV of the Fermi level the density of states, per eV and atom and averaged over about 0.1 eV, is highest (1.56) at the lower end of that range. Within 1.5 eV of the Fermi level it is lowest (0.32) at the upper end of that range."]}, "run_times": {"this_property": ["Our DFT code, r²SCAN single point with density of states (10 atoms, 243 k-points, 1,536-point k-mesh for the density of states): 47 s on 16 vCPUs (Intel Xeon)."]}}